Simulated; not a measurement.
{"formula": "MnPd5Cu4", "space_group": "P4/mmm", "property": "orbital make-up of the electronic states", "method": {"name": "r²SCAN, with Löwdin's projections of the states", "program": "our DFT code", "known_error": "In our tests on 61 crystals, our DFT code and VASP agreed within 0.05 eV on a centre and 1 point on a share nine times in ten, but another choice of orbitals often changes a share by 10 to 60% of itself, and typically moves a centre by 0.1 eV, or by 0.3 for an early metal's d and 0.7 for a metal's p."}, "notes": ["Our DFT code projects the states on free atoms' orbitals, made orthogonal by Löwdin's method, and our own script averages over energy, so counts and shares are approximate.", "A shell's centre is the mean energy of the middle 80% of its filled states, over all its element's atoms, and its marks are the means around their 10% and 90% points. Its count includes its share of the bonds, so a formally empty shell has one too.", "Energies are from the Fermi level, and states are counted down to −12 eV. A shell may have gaps between its marks, so its centre is a mean and needn't be a level. Weight in a distant band can pull a mark far out, and the centre too.", "Densities of states are of both spins, and are converged to about 5%, except beside narrow peaks and in dips. Those at the Fermi level are averaged over about 0.1 eV, so beside a steep edge they take in its tail.", "The rest of the states lies in shells that aren't named, such as most elements' outer s, or in no orbital, as between the atoms. Most metals' empty p shells aren't projected on, so their neighbours' counts and shares take in part of that weight.", "The remaining notes are on the crystal's structure and ground state.", "r²SCAN can give a metal moments that are too large, or that the real one lacks, and can choose the wrong order."], "structure": {"cell": {"a": 3.009, "c": 14.95}, "sites": [["Mn", "1a", 0, 0, 0], ["Pd", "1d", 0.5, 0.5, 0.5], ["Pd", "2h", 0.5, 0.5, 0.1065], ["Pd", "2h", 0.5, 0.5, 0.3036], ["Cu", "2g", 0, 0, 0.2071], ["Cu", "2g", 0, 0, 0.4021]], "relaxed_in": "r²SCAN", "starting_structure": "a calculated one from the Alexandria database"}, "values": {"filled_shells": {"Mn 3d": {"electrons_per_atom": 5.4, "centre_eV": -3.22, "lower_mark_eV": -4.8, "upper_mark_eV": -1.4}, "Pd 4d": {"electrons_per_atom": 9.5, "centre_eV": -2.66, "lower_mark_eV": -4.6, "upper_mark_eV": -0.7}, "Cu 3d": {"electrons_per_atom": 9.8, "centre_eV": -1.98, "lower_mark_eV": -3.7, "upper_mark_eV": -0.8}}, "states_at_the_fermi_level_per_eV_per_atom": 0.33, "mean_states_per_eV_per_atom_in_ranges_from_the_fermi_level": {"−1.5 to 0 eV": 2.16, "−0.3 to 0 eV": 0.75, "0 to 0.3 eV": 0.19, "0 to 1.5 eV": 0.27}, "shares_at_the_fermi_level_percent": {"Pd 4d": 33, "Cu 3d": 27, "Mn 3d": 5, "the rest": 34}, "states_at_the_fermi_level_per_eV_per_atom_of_its_element": {"Mn 3d": 0.17, "Pd 4d": 0.22, "Cu 3d": 0.23}}, "ground_state": {"method": "r²SCAN", "program": "our DFT code", "energy_above_hull_meV_per_atom": 9, "magnetic_order": "antiferromagnetic"}, "notes_on_the_results": {"notes": ["Within 1.5 eV of the Fermi level the density of states, per eV and atom and averaged over about 0.1 eV, is highest (3.84) at −1.35 eV. It stays above half of that from −1.78 to −0.93 eV, which reaches beyond those 1.5 eV. Within 1.5 eV of the Fermi level it is lowest (0.13) at +0.25 eV."]}, "run_times": {"this_property": ["Our DFT code, r²SCAN single point with density of states (20 atoms, 9×9×9 k-mesh, 16×16×16 k-mesh for the density of states, spin-polarised): 7.2 min on 16 vCPUs (AMD EPYC)."]}}